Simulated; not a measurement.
{"formula": "C12H16Br2CuN4O2", "space_group": "P-1", "property": "effective masses", "method": {"name": "r²SCAN+rVV10 without spin–orbit coupling or phonons, as the bare bands' conductivity masses, averaged over each edge's carriers at 300 K", "program": "The DFT code and BoltzTraP2 26.3.1"}, "notes": ["A carrier's mass is the harmonic mean over directions.", "The distance to the next band is the least at one k-point, among the states within 0.1 eV of the edge.", "The moments are held in their order, which a real crystal may have lost at 300 K. Another order, even of nearly the same energy, can halve or double a heavy mass.", "Values are capped at 50 mₑ. A heavier mass is only rough, and the interpolation's noise can make it far too light.", "The remaining notes are on the crystal's structure and ground state.", "r²SCAN binds monovalent Cu in halides too weakly against divalent Cu and the metal, by 0.3 to 0.5 eV for each Cu atom in our tests against measurement. So it makes the real CuCl, CuBr and CuI unstable, and halides with less Cu too stable.", "Without a U, the gap in r²SCAN+rVV10 of a compound with moments on an open d shell can be several times too narrow.", "r²SCAN+rVV10 can choose the wrong magnetic order, or give one to a crystal that really has none."], "caution": "Some of these results are doubtful; see the notes after them.", "values": {"electron_mass_mₑ": "over 50", "electron_masses_by_direction_mₑ": {"at 28° from the normal to the bc plane": 27, "at 2° from [110]": "over 50", "normal to the ab plane": "over 50"}, "electron_density_of_states_mass_mₑ": 13, "effective_density_of_conduction_states_at_300_K_per_cm3": 1.1e+21, "distance_to_the_next_conduction_band_of_its_spin_eV": 1.14, "hole_mass_mₑ": 3.4, "hole_masses_by_direction_mₑ": {"at 6° from a": 1.3, "at 7° from the normal to the ac plane": 8.4, "normal to the ab plane": "over 50"}, "hole_density_of_states_mass_mₑ": 3.9, "effective_density_of_valence_states_at_300_K_per_cm3": 2e+20, "distance_to_the_next_valence_band_of_its_spin_eV": 0.13}, "structure": {"cell": {"a": 3.852, "b": 7.888, "c": 12.355, "alpha": 86.91, "beta": 84.45, "gamma": 85.05}, "sites": [["N", "2i", 0.007, 0.1653, 0.8702], ["N", "2i", 0.0628, 0.6044, 0.3063], ["H", "2i", 0.0805, 0.575, 0.7946], ["H", "2i", 0.0846, 0.6297, 0.5132], ["H", "2i", 0.1235, 1.0178, 0.2293], ["H", "2i", 0.1368, 0.3685, 0.9542], ["H", "2i", 0.2102, 0.8802, 0.6139], ["H", "2i", 0.359, 0.1286, 0.45], ["H", "2i", 0.5088, 0.703, 0.6413], ["H", "2i", 0.5182, 0.615, 0.4501], ["Cu", "1a", 0, 0, 0], ["C", "2i", 0.0316, 0.4425, 0.7886], ["C", "2i", 0.0646, 0.3301, 0.8773], ["C", "2i", 0.0768, 0.8855, 0.2237], ["C", "2i", 0.116, 0.7672, 0.3117], ["C", "2i", 0.309, 0.7021, 0.4866], ["C", "2i", 0.4241, 0.7953, 0.5781], ["O", "2i", 0.2137, 0.8273, 0.4021], ["Br", "2i", 0.4391, 0.806, 0.9044]], "relaxed_in": "r²SCAN+rVV10", "starting_structure": "a measured one from the Crystallography Open Database"}, "ground_state": {"method": "r²SCAN+rVV10", "program": "dft", "energy_above_hull_meV_per_atom": 252, "magnetic_order": "antiferromagnetic"}, "notes_on_the_results": {"notes": ["Electrons: 26.7 mₑ at 28° from the normal to the bc plane, 60 at 2° from [110] and 2200 normal to the ab plane, with a harmonic mean of 55. Their density-of-states mass, with all bands and valleys, is 12.7 mₑ. At the edge's own wavevector, the next band of its spin lies 1.34 eV higher. Among the states within 0.1 eV of the edge, that vertical distance falls to about 1.14 eV.", "Holes: 1.33 mₑ at 6° from a, 8.42 at 7° from the normal to the ac plane and 300 normal to the ab plane, with a harmonic mean of 3.44. Their density-of-states mass, with all bands and valleys, is 3.93 mₑ. At the edge's own wavevector, the next band of its spin lies 0.26 eV lower. Among the states within 0.1 eV of the edge, that vertical distance falls to about 0.13 eV.", "HSE06 puts a band edge in another valley, so the masses may differ from these.", "The gap of these bands, 1.20 eV, is well under HSE06's, 2.70, but HSE06 can overstate the gaps of such compounds, so either may be the nearer.", "The magnetic cell is twice as large as the crystal's primitive cell. That folds the bands, so the next band can be the same one, brought from another wavevector."], "on_the_method": {"known_error": "We have no test on magnets or on crystals of molecules or on bands as narrow as its electrons' and holes', whose masses depend strongly on the functional, and whose real carriers often hop as small polarons."}}, "run_times": {"this_property": ["r²SCAN+rVV10 single point with band energies, 5 runs (74 atoms, 60 k-points, spin-polarised): from 56 s (bands at 42 k-points) to 2.7 min (bands at 320 k-points) on 16 vCPUs (AMD EPYC), summing to 9.2 min.", "BoltzTraP2, band interpolation and Boltzmann transport (74 atoms, 6 bands, 400 irreducible k-points): 4 s on 4 vCPUs (Intel Xeon).", "Together these used 2.4 vCPU-hours."]}}